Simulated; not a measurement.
{"formula": "TaSe2", "space_group": "P6_3/mmc", "property": "one free layer's structure and bands, and the energy to peel it off the crystal", "method": {"name": "r²SCAN+rVV10, with HSE06 for the gap that is marked so", "program": "dft", "known_error": "Layers with moments or a Hubbard U are all but untested against measurement, and in our tests of r²SCAN+rVV10 on others its exfoliation energies lay within the wide scatter of measurements for three crystals and 35% under the one measurement for a fourth, the gaps of 11 monolayers were on average a fifth narrower than tunnelling spectra give on a substrate (which itself narrows them), and the ionisation energies of three dichalcogenides were within 0.15 eV of the usual values on a substrate, so that with the narrow gaps their affinities came out 0.4 to 0.6 eV too large, while wide-gap BN's ionisation energy was 1.5 eV too small. Those tests were all without HSE06."}, "notes": ["The gap is called direct or indirect in the zone of the layer's magnetic cell.", "X lies along the layer's a, and Y along its b.", "Here k is in the reciprocal vectors of the layer's cell.", "The layer's other figures leave out spin–orbit coupling.", "The free layer keeps the order of spins that it has within the crystal, and no other was tried.", "The crystal's spins or orbitals distort it. The bulk structure given here averages that out, but the layer keeps it, and its strain and contacts are counted from the distorted crystal.", "The shortest contact between the crystal's layers is Se–Se.", "The layer was relaxed with about 14 Å of vacuum between its images, keeping its symmetry, and wasn't tested for distortions or unstable vibrations. Its cell is converged to about 0.3% by its stress, with any steps made between relaxations in fixed cells.", "The space group and the ground state are the bulk crystal's, as are the sizes of the errors in the later notes, though their warnings about the method hold for the layer too.", "The remaining notes are on the crystal's structure and ground state.", "The ground state's band edges weren't searched for again with spin–orbit coupling, so its gap with that may be too wide. The ground state's two gaps alone don't show whether spin–orbit coupling has inverted the bands.", "The magnetic orders were compared without spin–orbit coupling, which is strong on Ta, and can change which is lowest.", "r²SCAN+rVV10 can choose the wrong magnetic order, or give one to a crystal that really has none."], "caution": "Some of these results are doubtful; see the notes after them.", "values": {"exfoliation_energy_meV_per_Å2": 21.8, "exfoliation_energy_meV_per_atom": 75, "layer_band_gap_eV": 0.31, "layer_gap_is_direct": null, "layer_least_direct_gap_eV": 0.38, "layer_least_direct_gap_at": "Γ", "layer_band_gap_hse06_eV": 0.66, "layer_band_gap_with_spin_orbit_eV": 0.16, "layer_ionisation_energy_eV": 5.68, "layer_electron_affinity_eV": 5.38, "layer_magnetic_order": "antiferromagnetic", "layer_thickness_between_outermost_nuclei_Å": 3.35, "layer_strain_when_freed_percent": 0.0, "layer_spacing_in_the_crystal_Å": 6.54, "shortest_contact_between_layers_Å": 3.77}, "structure": {"free_layer": {"layer_group_in_its_standard_setting": "pm2m", "cell": {"a": 3.455, "b": 11.936, "gamma": 90.0}, "columns": ["element", "x", "y", "height_Å", "moment_within_its_sphere_μB"], "atoms": [["Ta", 0.0, 0.0422, 0.0, 0.13], ["Ta", 0.0, 0.5422, 0.0, -0.13], ["Ta", 0.5, 0.2909, 0.0, 0.41], ["Ta", 0.5, 0.7909, 0.0, -0.41], ["Se", 0.0, 0.2079, -1.675, 0.0], ["Se", 0.0, 0.7079, -1.675, 0.0], ["Se", 0.5, 0.4578, -1.659, 0.01], ["Se", 0.5, 0.9578, -1.659, -0.01], ["Se", 0.5, 0.4578, 1.659, 0.01], ["Se", 0.5, 0.9578, 1.659, -0.01], ["Se", 0.0, 0.2079, 1.675, 0.0], ["Se", 0.0, 0.7079, 1.675, 0.0]], "relaxed_in": "r²SCAN+rVV10"}, "bulk_crystal": {"cell": {"a": 3.45, "c": 13.07}, "sites": [["Ta", "2c", "1/3", "2/3", 0.25], ["Se", "4f", "1/3", "2/3", 0.6224]], "relaxed_in": "r²SCAN+rVV10", "starting_structure": "a calculated one from the Materials Project"}}, "ground_state": {"method": "r²SCAN+rVV10", "program": "dft", "energy_above_hull_meV_per_atom": 0, "magnetic_order": "antiferromagnetic"}, "notes_on_the_results": {"notes": ["The layer's gap comes out indirect, with its valence top at a point near k = (0.12, 0.5) and its conduction bottom at a point 0.8 of the way from Γ to X, but by under 0.1 eV, too little for the method to settle.", "In HSE06, by the DFT code, at the same positions and without spin–orbit coupling, the layer's gap is 0.66 eV. The crystal's gap in HSE06 is 0.47 eV.", "In the DFT code's r²SCAN+rVV10, the layer's gap is 0.16 eV with spin–orbit coupling and 0.31 eV without. The gaps alone don't show whether it has inverted the bands. The run with it was started with the spins along the layer's normal.", "The cell given is the layer's magnetic one, with 2 times the area of its chemical cell.", "The remaining notes are on the crystal's structure and ground state.", "In its magnetic order, a distortion shifts atoms by up to 0.02 Å, which is averaged out in the structure that is given.", "Calculated moments can open a gap as narrow as this crystal's in one that is really a metal, as r²SCAN's do in TaSe₂, though a real gap may also be wider."]}, "run_times": {"this_property": ["r²SCAN+rVV10 single point, 6 runs (24 atoms, 81 k-points, spin-polarised): 37 s to 1.7 min each on 16 vCPUs, summing to 7.2 min.", "r²SCAN+rVV10 single point, 3 runs (12 atoms, spin-polarised, cell with vacuum): from 1.8 min (20 k-points) to 2.6 min (27 k-points) on 4 vCPUs (AMD EPYC), summing to 7.0 min.", "r²SCAN+rVV10 relaxation in a fixed cell, 3 runs (12 atoms, 27 k-points, spin-polarised, cell with vacuum): from 78 s (3 steps) to 4.0 min (5 steps) on 16 vCPUs (AMD EPYC), summing to 6.7 min.", "r²SCAN+rVV10 single point with band energies, 4 runs (12 atoms, 27 k-points, spin-polarised, cell with vacuum): from 66 s (bands at 63 k-points) to 2.3 min (bands at 57 k-points) on 16 vCPUs, summing to 6.6 min.", "HSE06 single point with band energies, 4 runs (spin-polarised): from 5.4 min (24 atoms, 12 k-points, bands at 4 k-points) to 11 min (12 atoms, 10 k-points, bands at 6 k-points, cell with vacuum) on 32 vCPUs, summing to 32 min.", "PBEsol+U single point, 2 runs (6 k-points, spin-polarised): 15 s (12 atoms, cell with vacuum) and 22 s (24 atoms) on 4 vCPUs (AMD EPYC).", "HSE06 single point (12 atoms, 10 k-points, spin-polarised, cell with vacuum): 3.9 min on 32 vCPUs (Intel Xeon).", "HSE06 single point (24 atoms, 12 k-points, spin-polarised): 7.8 min on 16 vCPUs (AMD EPYC).", "r²SCAN+rVV10+SOC single point with band energies, 2 runs (12 atoms, 20 k-points, cell with vacuum): 2.4 min (bands at 16 k-points) and 16 min (with a search for the band edges) on 16 vCPUs (AMD EPYC).", "Together these used 32 vCPU-hours."]}}